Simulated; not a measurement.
{"what": "Modifying a surface, as before an etch: added HF, on hydroxylated anatase TiO₂(001), with 4.7 terminal OH per nm²", "coverage": "2 HF molecules in the cell, which is 1.6 per nm², or 2/9 for each (1×1) cell of the unreconstructed face", "series": "The coverage changes, through 1, 2, 4, 6 and 8 in the cell.", "method": "Plane-wave PAW DFT in our DFT code, with a smooth cutoff centred on 570 eV, a Γ-centred 2×2 mesh, a dipole correction, and Gaussian smearing of 0.02 eV, extrapolated to zero. Slabs and gases were relaxed in r²SCAN+rVV10. RPBE, rev-vdW-DF2 and HSE06 are single points on the r²SCAN+rVV10 structures and lattice, and of those only rev-vdW-DF2 has dispersion. The cell keeps the untreated lattice, so a modified layer can be strained. Energies have no zero-point, thermal or spin–orbit terms, and none is a barrier. Each slab's energy had a search for lower electronic states, spin-polarised ones included (a lighter one in HSE06). Each gas is the lowest of a few shapes, in each functional's own lowest spin, which needn't be the measured ground state.", "starting_surface": "Ti₃₆H₁₂O₇₈, over 128.3 Å². The slab was cut from the bulk crystal, with 4 trilayers, of which the lowest 2 are held. Split water has opened every third row of its Ti–O–Ti bridges, at places that were sought with the learned potential PET-MAD and ranked in r²SCAN+rVV10. Its back has the same ending, which is held too. The spacing of the opened rows is this cell's, and the slab leaves out the real clean face's reconstruction. One OH in six gives no hydrogen bond.", "search": "Basin hopping with short anneals, on the learned potentials PET-MAD-XS and PET-MAD-S (1.6), which have no spin, tried 3,844 structures, with the added atoms on the surface, in its bonds and beneath it. The lowest structures with other added elements were also tried here, first on a learned potential. The surface's own atoms could move, but none was added or lost. A structure didn't count if a molecule had come off (but for a hydride that hydrogen bonds hold), if two like added atoms had bonded, if one lay among the held atoms, or if it stood over 6 Å above the starting top. DFT calculated 16 of them and relaxed 12, with PET-MAD-S choosing the optimiser's steps. The lowest in this cell needn't be the real surface's form, nor one that it can reach.", "known_errors": "This surface's values haven't been checked against measurements. On elemental metals, r²SCAN+rVV10 overbound 14 measured adatoms by a mean 12% of their bonds (0.41 eV), and RPBE erred by 5%. Against nine measured enthalpies of reactions among main-group gases, the bare electronic energies were off by a mean 2% (0.16 eV) in r²SCAN+rVV10, 8% in RPBE, 5% in rev-vdW-DF2 and 2% in HSE06. Against four of tungsten's fluorides, which also lack spin–orbit coupling, r²SCAN+rVV10 overbound by a mean 7% (0.9 eV). Removal energies haven't been checked against measurements, and aren't etch rates. They can jump by several eV between coverages, with how well the hole heals. Of about 1,600 whose remaining atoms another calculation also reached, a fifth were over 10% lower with the rest in its lowest known form. RPBE's removal energies can be far below the others'. In one test each on Si, TiN and HfO₂, relaxing the slabs in RPBE at its own volume raised them by 1, 5 and 19% (up to 0.65 eV), which closed under a fifth of that difference. A second search, twice as hard and from another seed, ended over 0.05 eV a cell above or below the first in 3 of 78 plain overlayers, and in 33 of 76 rebuilt layers. Those 33 differed by a median 3% of the mean reaction energy (0.04 eV), and four by over 10%. On the same structures and one k-point, VASP differed from our DFT code by a mean 0.7% in both 173 reaction energies (0.01 eV) and 100 removal energies (0.03 eV). Lower structures can still have been missed. A rebuilt layer's shift of levels depends on the structure that its search ended in, which all the methods share. In 76 such layers a second search moved it by a mean 22% (0.24 eV) in r²SCAN+rVV10, and by up to 2 eV, with a change of sign. It moved 78 plain overlayers' shifts by a mean 4%, and seven of those by 0.05 to 0.5 eV.", "lowest_structure_in_r²SCAN+rVV10": "Back bonds broken in the cell: 1. Added atoms that lie beneath a neighbour, other than H on N, O or a halogen: 0. Still whole: 0 of the 2 HF. A structure with no broken back bond, and no added atom beneath a neighbour, is within 0.01 eV for each added atom, which is too near to rank. Formed, and still on the surface: 1 H₂O (1 bonded to an atom of the surface).", "reaction_energies_eV (negative is downhill)": [{"reaction": "HF(g) → HF(surface, split or whole)", "mean_from_the_starting_surface": {"r²SCAN+rVV10": -1.3, "RPBE": -0.6, "rev-vdW-DF2": -1.07, "HSE06": -0.95}, "methods_on_its_sign": "they agree", "mean_from_1_to_2_in_the_cell": {"r²SCAN+rVV10": -1.29, "RPBE": -0.4, "rev-vdW-DF2": -1.0, "HSE06": -0.83}}], "taking_off_an_atom": {"about": "The energy to take one atom of the surface into the gas, alone or with ligands from within 5 Å. PET-MAD-S ranked up to 12 unlike atoms that have enough within that reach, mostly with only their own and the nearest others, and DFT relaxed what the easiest of those left behind. That had no further search, so each value is an upper bound on its reaction's energy in this cell. A lone atom was taken from a modified site. Bonds and moves are net changes, since a like atom can drop into the hole. Only these products were tried.", "from_this_surface": [{"leaves_as": "H₂O(g)", "its_unpaired_electrons_in_r²SCAN+rVV10": 0, "energy_eV": {"r²SCAN+rVV10": 1.11, "RPBE": 0.4, "rev-vdW-DF2": 0.94, "HSE06": 0.85}, "methods_on_the_sign": "they agree", "bonds_cut": {"Ti–O": 1}, "its_ligands": "It had 2 of its 2 ligands already.", "atoms_tried": 12, "largest_move_of_the_rest_Å": 0.74}]}, "the_modified_layer": {"about": "All in r²SCAN+rVV10, as means over each group. For the surface's own atoms, two numbers are the values before and after the modification. Bonds are judged by distance. A back bond joins two of the starting surface's atoms, other than H and terminal groups, and counts as broken once it's 25% longer or another atom has gone into it. ICOHP (more negative for a stronger covalent bond, and not a bond energy) and the bond order ICOBI come from our DFT code's own, still provisional projection, and compare only between bonds of the same elements. Bader's charges are left out where their basins are in doubt. Löwdin's depend on the projection, and show only trends.", "added_atoms": [{"atoms": "1 F, bonded to 1 Ti", "height_over_those_Å": 1.78, "Bader_charge_e": -0.67, "Löwdin_charge_e": -0.47, "F–Ti": {"length_Å": 1.818, "ICOHP_eV": -5.4, "ICOBI": 0.77}}, {"atoms": "1 F, bonded to 2 Ti", "height_over_those_Å": -0.33, "Bader_charge_e": -0.74, "Löwdin_charge_e": -0.49, "F–Ti": {"length_Å": 1.982, "range_Å": [1.91, 2.05], "ICOHP_eV": -3.25, "ICOBI": 0.38}}, {"atoms": "2 H, bonded to 1 O", "height_over_those_Å": 0.29, "Bader_charge_e": 0.62, "Löwdin_charge_e": 0.43, "H–O": {"length_Å": 0.967, "ICOHP_eV": -9.33, "ICOBI": 0.78}}], "lowest_and_highest_added_atom_over_the_starting_top_Å": [-2.6, 0.03], "mean_distance_to_the_nearest_like_added_atom_Å": {"H": 4.24, "F": 2.56}, "the_surface's_atoms": [{"atoms": "2 O, bonded to 1 H of the added atoms", "rise_Å": 0.88, "Bader_charge_e": [-1.13, -1.17], "change_of_Löwdin_charge_e": -0.02, "back_bonds_an_atom": {"before": 1.0, "kept": 0.5, "broken": 0.5}, "kept_back_bonds": {"to": "Ti", "length_Å": [1.82, 1.8], "ICOHP_eV": [-6.0, -6.55], "ICOBI": [0.927, 1.134]}}, {"atoms": "1 Ti, bonded to 1 F of the added atoms", "rise_Å": 0.22, "Bader_charge_e": [2.32, 2.37], "change_of_Löwdin_charge_e": 0.03, "back_bonds_an_atom": {"before": 5.0, "kept": 5.0}, "kept_back_bonds": {"to": "O", "length_Å": [1.882, 1.937], "ICOHP_eV": [-4.98, -4.59], "ICOBI": [0.744, 0.703]}}, {"atoms": "1 Ti, bonded to 2 F of the added atoms", "rise_Å": -0.01, "Bader_charge_e": [2.32, 2.44], "change_of_Löwdin_charge_e": 0.09, "back_bonds_an_atom": {"before": 4.0, "kept": 3.0, "broken": 1.0}, "kept_back_bonds": {"to": "O", "length_Å": [1.958, 1.952], "ICOHP_eV": [-4.07, -4.14], "ICOBI": [0.601, 0.624]}}], "broken_back_bonds_in_the_cell": 1}, "levels_eV": {"about": "The edges are the highest filled and lowest empty levels on the mesh, from the vacuum over the top face. The whole slab's are often states of its untreated back, so the upper half's take only levels with a third or more of their weight above about the starting slab's middle, and can jump by 1 eV or more as a level crosses that share. They are a thin slab's, which may be surface states, and aren't the bulk's ionisation energy or electron affinity.", "edges": {"r²SCAN+rVV10": {"before": {"whole_slab": [-7.97, -5.15], "upper_half": [-7.97, -5.15]}, "after": {"whole_slab": [-7.62, -4.81], "upper_half": [-7.62, -4.81]}}, "HSE06": {"before": {"whole_slab": [-8.77, -4.8], "upper_half": [-8.77, -4.8]}, "after": {"whole_slab": [-8.4, -4.45], "upper_half": [-8.4, -4.45]}}}, "rise_of_the_vacuum_level_over_the_held_atoms'_potential": {"r²SCAN+rVV10": -0.35, "RPBE": -0.32, "rev-vdW-DF2": -0.33, "HSE06": -0.36}}, "other_structures": {"others_that_r²SCAN+rVV10_relaxed_to_within_0.01_to_0.2_eV_a_cell": 5, "some_with_other_sites_or_bonds (which needn't be the next lowest)": [{"r²SCAN+rVV10_energy_above_this_one_eV_a_cell": 0.02, "added_atoms": "2 H bonded to 1 O; 1 F bonded to 1 Ti; 1 F bonded to 2 Ti. Broken bonds of the surface's own: 0."}]}, "structure": {"about": "Relaxed in r²SCAN+rVV10, in Cartesian Å, and without its 63 deepest atoms.", "cell": [[11.325, 0.0, 0.0], [0.0, 11.325, 0.0], [0.0, 0.0, 31.0]], "added": ["H 2.92 0.93 13.82", "H 3.74 8.11 13.54", "F 3.74 6.03 13.25", "F 3.73 7.54 11.19"], "others": ["H 8.02 2.10 13.84", "O 2.90 1.84 13.49", "H 1.94 2.09 13.44", "O 3.76 9.05 13.30", "H 10.07 4.96 13.18", "O 7.53 2.45 13.09", "H 0.08 3.40 13.06", "H 7.63 4.04 13.05", "O 0.22 2.41 13.04", "H 3.79 3.74 12.96", "O 7.77 5.02 12.94", "O 11.00 4.94 12.90", "O 7.52 7.76 12.10", "O 11.32 11.10 12.08", "O 7.56 11.12 12.06", "O 0.07 7.74 12.05", "O 3.82 3.73 12.00", "O 3.85 0.03 11.84", "Ti 3.79 9.56 11.57", "Ti 7.56 6.06 11.51", "Ti 11.30 1.46 11.51", "Ti 7.54 1.46 11.51", "Ti 3.79 5.66 11.47", "Ti 0.01 6.05 11.46", "Ti 3.74 1.77 11.41", "Ti 7.53 9.40 11.32", "Ti 0.03 9.42 11.32", "O 1.86 5.62 11.10", "O 5.66 5.71 11.10", "O 9.43 1.78 11.10", "O 5.68 1.85 11.07", "O 1.92 9.50 11.02", "O 5.65 9.45 11.01", "O 9.45 5.96 11.01", "O 9.44 9.43 11.00", "O 1.85 1.78 10.99", "O 7.54 5.64 9.54", "O 7.56 1.77 9.52", "O 11.29 1.78 9.51", "O 0.00 5.66 9.51", "O 3.77 5.44 9.50", "O 3.77 1.89 9.50", "O 7.54 9.38 9.44", "O 0.02 9.38 9.44", "O 3.78 9.50 9.40", "Ti 5.67 5.60 9.10", "Ti 9.43 5.62 9.09", "Ti 1.89 5.58 9.09", "Ti 5.69 1.85 9.09", "Ti 9.43 1.86 9.08", "Ti 1.97 9.40 9.07", "Ti 1.83 1.83 9.06", "Ti 5.59 9.42 9.06", "Ti 9.44 9.42 9.04", "O 1.95 7.49 8.71", "O 5.61 7.51 8.70", "O 9.43 3.73 8.68", "O 9.43 7.52 8.67", "O 5.73 3.72 8.66", "O 1.87 11.30 8.64", "O 1.80 3.71 8.64", "O 9.43 11.29 8.64", "O 5.68 11.31 8.64"]}, "run_times": ["r²SCAN+rVV10 relaxation of the starting surface in our DFT code, with other functionals' single points (126 atoms): 705 s on 16 vCPUs (AMD EPYC).", "r²SCAN+rVV10 relaxations of a gas in our DFT code, with other functionals' single points, 2 runs (2 to 3 atoms): 800 to 1,851 s each on 8 vCPUs (AMD EPYC).", "r²SCAN+rVV10 relaxations with the treatment undone, in our DFT code (126 atoms): 137 s on 16 vCPUs (AMD EPYC).", "HSE06 single points in our DFT code, from r²SCAN+rVV10's states (126 atoms): 58 s on one H100.", "basin hopping on the learned potentials PET-MAD-XS and PET-MAD-S (1.6), 2 runs (130 atoms): 1,756 to 1,872 s each on 16 vCPUs (AMD EPYC).", "r²SCAN+rVV10 relaxations of a coverage's candidates in our DFT code, with other functionals' single points (130 atoms): 4,776 s on 16 vCPUs (Intel Xeon).", "relaxations with a learned potential, and not DFT (130 atoms): 2 s on one shared H100.", "r²SCAN+rVV10 relaxations of the surfaces that products leave behind, in our DFT code, with other functionals' single points (127 atoms): 985 s on 16 vCPUs (Intel Xeon).", "HSE06 single points in our DFT code, from r²SCAN+rVV10's states (130 atoms): 82 s on one H200."]}